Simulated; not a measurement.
{"subject": "a clean grain boundary", "material": "Al (fcc)", "boundary": "Σ7 (111) twist boundary", "method": "Plane-wave PAW DFT in our DFT code, at 0 K, without vibrations or spin–orbit coupling. The cell is a periodic bicrystal of 91 atoms, with two equivalent boundaries about 15 Å apart. r²SCAN relaxed its atoms (to 0.01 eV/Å, from a shaken start in place of the program's test for saddles) and its third vector, with the other two held at r²SCAN's bulk lattice. The boundary's energy is the bicrystal's excess over the perfect crystal, on the same k-points in the plane. The work of separation is the energy to part one boundary into two faces in the same repeat, so it has no plastic work and no larger reconstruction. The faces are as the cut leaves them, and may keep part of the boundary. r²SCAN relaxed the faces on a coarser mesh, and their energy is on the bicrystal's. The values in PBEsol and RPBE are single points on r²SCAN's structures, scaled evenly to each method's own bulk volume. The bicrystal's mesh has 96 k-points, a Gaussian smearing of 0.15 eV is extrapolated to none, and the smooth cutoff's middle is 450 eV in r²SCAN, 450 eV in PBEsol and 450 eV in RPBE. The search for lower electronic states was on for these energies.", "search": "Potentials only proposed the structures. 1,101 trials, many with annealing, varied the grains' slide and the boundary's number of atoms, in repeats of up to 2 coincidence cells. Most ran on the learned potential NEP89, and the learned potential PET-MAD ranked the best. The first two searches, which were independent, ended on the same energy. r²SCAN relaxed 3 candidates, and this is the lowest that ended soundly, or the simplest within 0.003 J/m² plus 0.7% of it. The cut is the weakest that the potential found among 84 flat and wavy ones.", "lab_check": "This sort missed its lab check, of clean boundaries in metals. The median of three of our higher-energy boundaries stood for a polycrystal. The energies were measured hot, and ours are at 0 K. Works of separation are unchecked.", "our_tests": "These are of samples from all our crystals. Of 62 boundaries searched again, about three times as long and from other seeds, 4 fell by 3 to 5% in energy and no other by over 1%. In 30, grains 1.7 times as thick changed the energy by 1.3% on average (at most 6.5%), and the excess volume by 0.03 Å (10% of its mean). Relaxing 13 again, with no symmetry and the program's own tolerances and test for saddles, left 12 within 0.5%, while one grain of the other transformed. On six, VASP's r²SCAN was within 3% of our DFT code's in the work of separation, and in the energy within 4%, or 0.003 J/m² for a twin of 0.02.", "geometry": {"disorientation_deg": 38.2, "lower_grain's_directions": {"x": "[3-2-1]", "y": "[14-5]"}, "r²SCAN_lattice_constants_A": [3.995, 3.995, 3.995], "in_series": ["twist on (111), at 38.2° (the twist angle)"]}, "boundary_energy_J_m2": {"r²SCAN": 0.322, "PBEsol": 0.252, "RPBE": 0.227}, "work_of_separation_J_m2": {"r²SCAN": 1.53, "PBEsol": 1.68, "RPBE": 1.26}, "agreement": "The methods agree on the sign of the boundary's energy, and span 30% of r²SCAN's value. The methods agree on the sign of the work of separation, and span 27% of r²SCAN's value.", "r²SCAN_plain_faces": {"about": "r²SCAN relaxed the perfect crystal's slab, 14 Å thick or more and in its smallest repeat, at the flat cut on this plane that the potential found weakest. Where the grains' planes differ, it's the mean of their two slabs. The work to those faces is the work of that cleaving less the boundary's energy.", "work_of_cleaving_the_perfect_crystal_J_m2": 1.91, "work_of_separation_to_those_faces_J_m2": 1.59}, "r²SCAN_form": {"about": "A bond joins atoms within 3.41 Å. An atom is disturbed if its nearest shells, of twelve or more atoms, lie, as a root mean square, over a tenth of the shortest bond from their places in either grain. A hole's radius is the distance from its middle to the nearest nucleus. Counts are for one boundary.", "excess_volume_A3_per_A2": 0.17, "repeat_in_coincidence_cells": 1, "repeat's_area_A2": 48.4, "the_boundary's_plane_is": "no mirror or glide plane", "disturbed_atoms_per_nm2": 28.9, "net_bonds_missing_per_nm2": 4.1, "bonds_cut_in_separation_per_nm2": 39.3, "shortest_distances_A": {"bicrystal": {"Al–Al": 2.65}, "bulk": {"Al–Al": 2.82}}, "roomiest_hole's_radius_A": {"bicrystal": 2.0, "bulk": 2.0}}, "r²SCAN_sites": {"about": "The 7 most disturbed of the boundary's unlike sites, and then the bulk's.", "columns": ["element", "height_over_the_boundary_A", "in_each_repeat", "bonds", "shortest_bond_A", "mean_bond_A", "voronoi_volume_A3"], "rows": [["Al", 1.32, 2, 10, 2.65, 2.8, 16.7], ["Al", 1.22, 2, 12, 2.7, 2.87, 16.5], ["Al", 1.24, 2, 12, 2.67, 2.88, 16.5], ["Al", 1.18, 2, 12, 2.74, 2.85, 16.4], ["Al", 1.25, 2, 12, 2.67, 2.88, 16.5], ["Al", 1.21, 2, 12, 2.74, 2.86, 16.4], ["Al", 1.21, 2, 12, 2.7, 2.86, 16.4], ["Al", "bulk", null, 12, 2.82, 2.82, 15.9]]}, "r²SCAN_other_forms": [{"repeat_in_coincidence_cells": 1, "boundary_energy_J_m2": 0.323, "excess_volume_A3_per_A2": 0.14}, {"repeat_in_coincidence_cells": 1, "boundary_energy_J_m2": 0.324, "excess_volume_A3_per_A2": 0.16}], "r²SCAN_structure": {"about": "The relaxed bicrystal, in Cartesian Å. One boundary lies at z = 15.16, and the other at about 1.", "cell": [[7.473, 0.0, 0.0], [3.737, 6.472, 0.0], [0.009, -0.1, 30.33]], "atoms": ["Al 4.79 3.11 2.34", "Al 5.35 0.33 2.36", "Al 9.56 4.00 2.36", "Al 6.98 4.93 2.38", "Al 7.44 2.10 2.39", "Al 4.32 5.82 2.40", "Al 2.67 1.26 2.47", "Al 10.14 5.54 4.68", "Al 8.00 3.70 4.69", "Al 5.87 1.85 4.69", "Al 5.34 4.61 4.70", "Al 3.75 0.00 4.70", "Al 3.20 2.78 4.70", "Al 1.06 0.92 4.72", "Al 6.41 3.39 7.00", "Al 6.94 0.62 7.00", "Al 5.87 6.16 7.00", "Al 3.74 4.32 7.00", "Al 8.54 5.24 7.00", "Al 4.27 1.54 7.00", "Al 1.60 2.47 7.00", "Al 5.34 0.31 9.31", "Al 7.47 2.15 9.31", "Al 2.67 1.24 9.31", "Al 6.94 4.93 9.31", "Al 9.61 4.01 9.31", "Al 4.80 3.08 9.32", "Al 4.27 5.86 9.32", "Al 10.15 5.55 11.60", "Al 8.01 3.69 11.61", "Al 5.87 1.86 11.62", "Al 3.73 0.00 11.62", "Al 5.34 4.62 11.62", "Al 3.21 2.78 11.63", "Al 1.07 0.93 11.64", "Al 8.54 5.22 13.85", "Al 6.89 0.65 13.92", "Al 3.77 4.37 13.93", "Al 4.23 1.54 13.94", "Al 1.65 2.47 13.96", "Al 5.86 6.14 13.96", "Al 6.42 3.36 13.98", "Al 2.69 0.91 16.35", "Al 5.87 4.59 16.37", "Al 5.39 1.80 16.37", "Al 7.97 2.73 16.39", "Al 3.78 6.36 16.40", "Al 3.16 3.61 16.41", "Al 8.55 5.52 16.48", "Al 4.81 3.33 18.69", "Al 6.95 1.49 18.70", "Al 5.35 6.11 18.70", "Al 2.14 2.41 18.71", "Al 7.47 4.26 18.71", "Al 4.27 0.58 18.71", "Al 10.15 5.18 18.73", "Al 1.07 1.18 21.01", "Al 6.41 3.03 21.01", "Al 3.74 2.11 21.01", "Al 4.28 4.88 21.01", "Al 6.94 5.81 21.02", "Al 5.88 0.26 21.02", "Al 9.08 3.95 21.02", "Al 8.54 5.50 23.32", "Al 3.21 3.65 23.32", "Al 8.01 2.72 23.32", "Al 7.48 -0.05 23.32", "Al 5.88 4.57 23.32", "Al 5.34 1.80 23.32", "Al 2.67 0.88 23.33", "Al 5.34 6.11 25.63", "Al 2.14 2.42 25.63", "Al 4.27 0.57 25.63", "Al 7.48 4.26 25.63", "Al 6.94 1.49 25.63", "Al 4.81 3.34 25.63", "Al 10.15 5.19 25.63", "Al 1.07 1.19 27.92", "Al 6.94 5.80 27.93", "Al 3.75 2.11 27.93", "Al 9.08 3.97 27.94", "Al 5.87 0.26 27.94", "Al 4.27 4.88 27.94", "Al 6.41 3.04 27.96", "Al 2.67 0.85 30.17", "Al 8.06 2.76 30.24", "Al 7.44 0.01 30.25", "Al 3.25 3.65 30.26", "Al 5.83 4.58 30.28", "Al 5.35 1.78 30.28", "Al 8.53 5.47 30.30"]}, "run_times": ["search for the boundary's low forms, on the learned potential NEP89 (in LAMMPS) and the learned potential PET-MAD, 2 runs: 480 to 506 s each on 16 vCPUs (AMD EPYC).", "r²SCAN relaxation of the bulk, in our DFT code (1 atoms): 8 s on 16 vCPUs (AMD EPYC).", "r²SCAN relaxation of one form of the boundary, with single points of it and of the perfect crystal, in our DFT code, 3 runs (91 atoms): 310 to 606 s each on 16 vCPUs (AMD EPYC, AMD EPYC 9755, Intel Xeon).", "r²SCAN single points of the bicrystal and the perfect crystal, in our DFT code, 3 runs (91 atoms): 355 to 572 s each on 16 vCPUs (AMD EPYC, AMD EPYC 9755, Intel Xeon).", "search for the weakest cut, on the learned potential PET-MAD (91 atoms): 142 s on 16 vCPUs (AMD EPYC).", "r²SCAN relaxation and single point of the cleaved cell, in our DFT code (91 atoms): 329 s on 32 vCPUs (AMD EPYC 9755).", "PBEsol relaxation of the bulk, in our DFT code (1 atoms): 8 s on 16 vCPUs (AMD EPYC).", "PBEsol single points of the bicrystal and the perfect crystal, in our DFT code (91 atoms): 300 s on 16 vCPUs (Intel Xeon).", "PBEsol single point of the cleaved cell, in our DFT code (91 atoms): 107 s on 32 vCPUs (AMD EPYC).", "RPBE relaxation of the bulk, in our DFT code (1 atoms): 9 s on 16 vCPUs (AMD EPYC).", "RPBE single points of the bicrystal and the perfect crystal, in our DFT code (91 atoms): 268 s on 16 vCPUs (Intel Xeon).", "RPBE single point of the cleaved cell, in our DFT code (91 atoms): 68 s on 32 vCPUs (AMD EPYC).", "search for the perfect crystal's weakest flat cut, on the learned potential PET-MAD (7 atoms): 20 s on 8 vCPUs (AMD EPYC).", "r²SCAN relaxation and single point of the cleaved cell, in our DFT code (7 atoms): 32 s on 8 vCPUs (Intel Xeon)."]}